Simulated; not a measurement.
{"material": "amorphous Ga₀.₆Ti₀.₄O₁.₇ on monolayer WSe₂", "family": "amorphous insulators on monolayer channels", "design": {"channel": "WSe2", "host": "Ga", "guest": "Ti", "share": 0.4, "nitrogen": 0}, "what": "one periodic stack of amorphous Ga₀.₆Ti₀.₄O₁.₇ and monolayer WSe₂, with two interfaces", "formula": "Ga30Ti20W12H8O89Se24", "method": "A stack is periodic, with one perfect trigonal prismatic sheet of 12 formula units between the two faces of a film of the insulator. The film was melted and quenched alone by the learned potential PET-MAD, with every mass set to 25 u, and four hydrogens on each face, which extra anions balance (two H₂O in an oxide). Restraints kept it within 21 Å, the anions apart, and each hydrogen on an anion near its face. That potential, with D3's dispersion, laid the sheet on the film and set the stack's height. Then r²SCAN+rVV10 relaxed its atoms for up to about eight steps at Γ, and r²SCAN at one other k-point lined up the sheet and the film's middle by the potentials at their atoms. The insulator's edges are medians over 6 cells of the glass alone, which PET-MAD quenched and r²SCAN relaxed. They are from PBE0 with 1/ε∞ of exact exchange, in one snapshot of PET-MAD's zero-point and 300 K vibrations. The sheet is cut from the 2H crystal, as r²SCAN+rVV10 relaxes that. Its edges are the free sheet's in HSE06, each moved as spin–orbit coupling moves r²SCAN's. The code is our DFT code, but for the crystal, the spin–orbit shifts and the glass's ε∞, which are VASP's.", "check_against_measurements": {"summary": "This method failed its check, against 20 barriers for holes by photoemission on MoS₂ and WS₂ of one or more layers. A change of insulator was 1.31 eV off (root mean square), where 0.5 was allowed and predicting no change gives 1.28. The values were 1.0 eV off, and the worst, one each of TiO₂ and ZnO, 2.5 eV. Three changes of channel on silica were 0.95 eV off, against 0.57. Six conduction edges by internal photoemission were from 0.4 eV too low to 1.4 eV too high. These figures are from before hydrogen was tethered to the anions in the melt. The channel's gap, which the barrier for electrons subtracts, is unchecked, as are the density, the permittivity and the bonds.", "properties": {}}, "caveats": ["The barriers rest on the dipoles of the film's faces, which the potential and the assumed amount of hydrogen set, and the standard errors leave that out. The potential feels no long-range field, and nothing keeps a film unpolarised. So a stack's barriers are for the film's middle, between faces whose own can differ by 2 eV. An insulator that is grown on a sheet may meet it quite differently, and its screening of the sheet's gap isn't included.", "A stack has a gap if r²SCAN gives it over 0.3 eV at its one k-point. The others are averaged in, and the mean is unsound if they are the majority.", "By our own rule, a cell is partly crystallised if its cations' strongest Bragg peak is over half a perfect crystal's. Glassy ones have 0.15 to 0.4 of it, and some lie between.", "The hybrid's gaps of these glasses can miss those of real films by about 2 eV either way. Silica's is 9.9 eV against a measured 8.9 (Afanas'ev and Stesmans, 2000).", "The quick quench leaves defects in some films, such as molecules of water, or silicon with under four anions."], "this_stack": {"electron_barrier_ev": 0.029, "hole_barrier_ev": 3.775, "r2scan_gap_at_one_k_point_ev": 1.156}, "mean_of_all_stacks": {"electron_barrier_ev": 0.249, "hole_barrier_ev": 3.554, "percent_with_a_gap": 100.0}, "partly_crystallised": false, "strongest_bragg_peak_of_the_cations": 0.3, "closest_pair_across_without_hydrogen": {"atoms": "Se–O", "angstrom": 2.95}, "hydrogens_on_no_anion": 0, "oxygens_with_two_or_more_hydrogens": 1, "quench_ps": 15.3, "structure_from_learned_potential": {"lattice_angstrom": [[11.424, 0.0, 0.0], [-5.712, 9.894, 0.0], [0.0, 0.0, 24.239]], "sites_fractional": [["W", 0.1556, 0.6627, 0.062], ["Se", 0.8218, 0.3281, 0.9946], ["Se", 0.8224, 0.3285, 0.1308], ["W", 0.3224, 0.9954, 0.062], ["Se", 0.9878, 0.6609, 0.9934], ["Se", 0.989, 0.6626, 0.1308], ["W", 0.155, 0.1624, 0.0617], ["Se", 0.8221, 0.8284, 0.9935], ["Se", 0.823, 0.8299, 0.1308], ["W", 0.3213, 0.4958, 0.0617], ["Se", 0.9885, 0.1623, 0.9929], ["Se", 0.9886, 0.1628, 0.1298], ["W", 0.4876, 0.8289, 0.062], ["Se", 0.1552, 0.4958, 0.993], ["Se", 0.1553, 0.4958, 0.1306], ["W", 0.488, 0.3288, 0.0628], ["Se", 0.1558, 0.9955, 0.9931], ["Se", 0.1556, 0.9959, 0.1301], ["W", 0.6552, 0.6629, 0.0626], ["Se", 0.3225, 0.3292, 0.9935], ["Se", 0.3203, 0.3287, 0.1307], ["W", 0.8223, 0.9955, 0.062], ["Se", 0.4892, 0.6627, 0.9933], ["Se", 0.4871, 0.6622, 0.1297], ["W", 0.6545, 0.161, 0.0627], ["Se", 0.3219, 0.8291, 0.993], ["Se", 0.3218, 0.8291, 0.131], ["W", 0.8219, 0.4958, 0.0625], ["Se", 0.4897, 0.1632, 0.9938], ["Se", 0.488, 0.1616, 0.1312], ["W", 0.9892, 0.8286, 0.0619], ["Se", 0.6547, 0.4959, 0.9949], ["Se", 0.6551, 0.4961, 0.1313], ["W", 0.9894, 0.329, 0.0618], ["Se", 0.6551, 0.995, 0.994], ["Se", 0.6553, 0.9946, 0.1309], ["O", 0.3864, 0.1666, 0.5305], ["O", 0.0918, 0.9218, 0.8404], ["O", 0.9991, 0.9013, 0.456], ["O", 0.8369, 0.9474, 0.3829], ["Ga", 0.4437, 0.2578, 0.4587], ["Ti", 0.0016, 0.6357, 0.3632], ["Ga", 0.9586, 0.8902, 0.3822], ["O", 0.1939, 0.3877, 0.4108], ["Ti", 0.7295, 0.7352, 0.7414], ["O", 0.9924, 0.1003, 0.6622], ["O", 0.7486, 0.4827, 0.4299], ["Ga", 0.534, 0.1261, 0.6743], ["Ga", 0.5295, 0.3963, 0.7013], ["O", 0.6946, 0.9457, 0.2906], ["O", 0.5676, 0.4095, 0.5138], ["O", 0.1643, 0.9554, 0.6327], ["Ga", 0.7899, 0.3458, 0.5999], ["O", 0.2888, 0.111, 0.4213], ["O", 0.4233, 0.3875, 0.7588], ["Ti", 0.7527, 0.3438, 0.387], ["O", 0.9918, 0.3695, 0.8669], ["Ga", 0.7563, 0.4869, 0.5065], ["O", 0.3513, 0.5309, 0.6912], ["Ti", 0.5938, 0.0327, 0.5473], ["O", 0.9354, 0.7185, 0.6408], ["O", 0.6631, 0.6673, 0.5674], ["O", 0.2778, 0.094, 0.7631], ["Ti", 0.6982, 0.5881, 0.3831], ["O", 0.8922, 0.6613, 0.5255], ["O", 0.5445, 0.4574, 0.3546], ["Ga", 0.0716, 0.7325, 0.5017], ["O", 0.7667, 0.4514, 0.898], ["O", 0.0166, 0.929, 0.7188], ["O", 0.0821, 0.4071, 0.5115], ["Ti", 0.8256, 0.3254, 0.7256], ["O", 0.541, 0.8386, 0.6772], ["O", 0.7768, 0.9019, 0.4883], ["O", 0.5274, 0.9332, 0.7927], ["O", 0.1293, 0.7818, 0.7384], ["Ga", 0.0367, 0.6556, 0.6771], ["Ga", 0.9689, 0.0594, 0.7376], ["Ga", 0.8222, 0.7777, 0.5195], ["O", 0.9728, 0.5079, 0.5978], ["O", 0.2446, 0.4159, 0.8074], ["O", 0.463, 0.9321, 0.4865], ["O", 0.6998, 0.4438, 0.6], ["O", 0.5668, 0.6776, 0.7717], ["Ti", 0.9398, 0.0623, 0.5142], ["O", 0.0771, 0.1656, 0.7936], ["Ga", 0.5033, 0.3099, 0.5838], ["Ti", 0.9035, 0.2819, 0.4899], ["O", 0.4048, 0.9295, 0.5907], ["O", 0.6888, 0.6554, 0.4565], ["O", 0.3473, 0.4593, 0.5382], ["Ti", 0.5571, 0.054, 0.4211], ["O", 0.0504, 0.0941, 0.2385], ["Ti", 0.6174, 0.1297, 0.8151], ["O", 0.2682, 0.3036, 0.3179], ["O", 0.8809, 0.714, 0.3569], ["O", 0.8131, 0.3666, 0.5221], ["Ga", 0.1998, 0.9617, 0.7082], ["O", 0.3439, 0.0109, 0.2823], ["O", 0.9202, 0.5033, 0.7146], ["Ti", 0.6616, 0.8148, 0.4294], ["O", 0.6622, 0.1186, 0.7258], ["Ga", 0.7498, 0.6175, 0.6292], ["O", 0.1373, 0.1679, 0.5084], ["O", 0.8571, 0.2772, 0.6512], ["Ga", 0.2564, 0.9825, 0.3586], ["O", 0.698, 0.1247, 0.4873], ["O", 0.911, 0.3619, 0.4179], ["O", 0.9721, 0.2036, 0.3327], ["Ga", 0.3478, 0.4866, 0.6171], ["O", 0.4766, 0.1316, 0.8405], ["O", 0.8314, 0.7083, 0.7887], ["Ti", 0.3048, 0.0134, 0.583], ["O", 0.3968, 0.3934, 0.4448], ["O", 0.0082, 0.6196, 0.8336], ["Ga", 0.8812, 0.4351, 0.8514], ["O", 0.409, 0.9837, 0.3836], ["Ga", 0.9881, 0.2389, 0.6295], ["Ti", 0.7826, 0.0529, 0.3463], ["O", 0.1932, 0.6725, 0.6434], ["Ga", 0.2125, 0.3536, 0.4859], ["O", 0.6206, 0.3029, 0.7006], ["Ga", 0.6157, 0.7839, 0.6146], ["O", 0.6384, 0.7166, 0.364], ["O", 0.2973, 0.715, 0.4215], ["Ti", 0.3638, 0.7464, 0.486], ["O", 0.1575, 0.7903, 0.3419], ["O", 0.9364, 0.1589, 0.454], ["O", 0.4049, 0.8047, 0.2984], ["O", 0.1974, 0.6805, 0.5272], ["O", 0.7645, 0.8033, 0.6581], ["O", 0.0975, 0.536, 0.3393], ["O", 0.4203, 0.6789, 0.5968], ["O", 0.4515, 0.4042, 0.6313], ["O", 0.4982, 0.6984, 0.4744], ["O", 0.6687, 0.5726, 0.698], ["O", 0.9127, 0.1759, 0.558], ["O", 0.7881, 0.9355, 0.7532], ["O", 0.7049, 0.162, 0.3636], ["O", 0.7067, 0.1066, 0.8719], ["O", 0.8263, 0.4669, 0.335], ["O", 0.1507, 0.4002, 0.617], ["O", 0.7555, 0.316, 0.7994], ["O", 0.9494, 0.279, 0.7478], ["Ga", 0.3766, 0.7933, 0.6431], ["O", 0.1868, 0.9118, 0.5215], ["Ti", 0.1285, 0.5362, 0.5804], ["O", 0.3085, 0.6683, 0.772], ["O", 0.4084, 0.1571, 0.634], ["Ga", 0.6408, 0.9475, 0.7342], ["O", 0.3754, 0.9468, 0.702], ["Ga", 0.0559, 0.3195, 0.8096], ["Ga", 0.2679, 0.2605, 0.7929], ["Ti", 0.3822, 0.5524, 0.7607], ["Ga", 0.9652, 0.9071, 0.6409], ["O", 0.0296, 0.6546, 0.4337], ["O", 0.3812, 0.591, 0.3414], ["Ga", 0.0483, 0.3693, 0.3723], ["Ti", 0.3446, 0.8358, 0.7719], ["Ga", 0.0094, 0.7684, 0.7977], ["Ga", 0.17, 0.0363, 0.4779], ["Ga", 0.1027, 0.1562, 0.3073], ["Ga", 0.2739, 0.6852, 0.3463], ["O", 0.2983, 0.2062, 0.8644], ["Ti", 0.3638, 0.4318, 0.3668], ["O", 0.6079, 0.9221, 0.3944], ["Ga", 0.5166, 0.5479, 0.5018], ["O", 0.2853, 0.8733, 0.8331], ["O", 0.657, 0.9363, 0.5752], ["O", 0.5733, 0.232, 0.4243], ["O", 0.5569, 0.6801, 0.2486], ["Ti", 0.2706, 0.0294, 0.8343], ["O", 0.1068, 0.0072, 0.3409], ["O", 0.6254, 0.171, 0.5988], ["O", 0.9403, 0.9272, 0.5653], ["Ti", 0.5449, 0.7704, 0.3072], ["H", 0.4846, 0.589, 0.2426], ["H", 0.4286, 0.0955, 0.2806], ["H", 0.0674, 0.0208, 0.2319], ["H", 0.3709, 0.9398, 0.2846], ["H", 0.7115, 0.4752, 0.876], ["H", 0.0988, 0.6342, 0.8363], ["H", 0.7652, 0.1757, 0.8975], ["H", 0.3939, 0.2582, 0.8728]]}, "structure_after_r2scan": {"lattice_angstrom": [[11.424, 0.0, 0.0], [-5.712, 9.894, 0.0], [0.0, 0.0, 24.239]], "sites_fractional": [["W", 0.109, 0.6603, 0.0592], ["Se", 0.7754, 0.3257, 0.9907], ["Se", 0.7754, 0.3261, 0.1279], ["W", 0.2752, 0.9926, 0.0589], ["Se", 0.9419, 0.6596, 0.9905], ["Se", 0.9416, 0.6597, 0.128], ["W", 0.1081, 0.16, 0.0588], ["Se", 0.7748, 0.8262, 0.99], ["Se", 0.7749, 0.8268, 0.1279], ["W", 0.274, 0.4922, 0.0587], ["Se", 0.9414, 0.1597, 0.9897], ["Se", 0.9415, 0.1596, 0.1278], ["W", 0.4418, 0.8275, 0.0587], ["Se", 0.1081, 0.4935, 0.9899], ["Se", 0.1083, 0.4928, 0.1279], ["W", 0.4415, 0.3272, 0.0592], ["Se", 0.1084, 0.9929, 0.99], ["Se", 0.1086, 0.9929, 0.1273], ["W", 0.6086, 0.6594, 0.059], ["Se", 0.2749, 0.3267, 0.99], ["Se", 0.2742, 0.3263, 0.128], ["W", 0.7747, 0.9932, 0.0588], ["Se", 0.4418, 0.6598, 0.9901], ["Se", 0.44, 0.6595, 0.1267], ["W", 0.6087, 0.159, 0.0591], ["Se", 0.2749, 0.8264, 0.9896], ["Se", 0.2757, 0.827, 0.1281], ["W", 0.7747, 0.4928, 0.0591], ["Se", 0.4421, 0.1601, 0.9905], ["Se", 0.4417, 0.1596, 0.1278], ["W", 0.9413, 0.826, 0.059], ["Se", 0.6085, 0.4931, 0.9901], ["Se", 0.608, 0.4931, 0.1283], ["W", 0.9421, 0.3261, 0.059], ["Se", 0.6079, 0.993, 0.9897], ["Se", 0.6086, 0.9928, 0.1281], ["O", 0.3956, 0.1675, 0.5318], ["O", 0.1084, 0.9204, 0.8418], ["O", 0.014, 0.9098, 0.4569], ["O", 0.8454, 0.9445, 0.3842], ["Ga", 0.4553, 0.2601, 0.4601], ["Ti", 0.0142, 0.6382, 0.3651], ["Ga", 0.9718, 0.8929, 0.3832], ["O", 0.2032, 0.3858, 0.4122], ["Ti", 0.7422, 0.7334, 0.7441], ["O", 0.0017, 0.0992, 0.6642], ["O", 0.7623, 0.4859, 0.4315], ["Ga", 0.5471, 0.1252, 0.6762], ["Ga", 0.5408, 0.395, 0.7039], ["O", 0.7012, 0.9431, 0.294], ["O", 0.5782, 0.4113, 0.5153], ["O", 0.1766, 0.9568, 0.6352], ["Ga", 0.7996, 0.3444, 0.6012], ["O", 0.3037, 0.1124, 0.4218], ["O", 0.4334, 0.3867, 0.7606], ["Ti", 0.7651, 0.345, 0.3887], ["O", 0.9843, 0.3513, 0.8677], ["Ga", 0.7665, 0.486, 0.5077], ["O", 0.3596, 0.5286, 0.694], ["Ti", 0.6032, 0.0303, 0.5484], ["O", 0.9467, 0.7181, 0.6419], ["O", 0.6711, 0.6646, 0.5698], ["O", 0.2928, 0.0928, 0.7659], ["Ti", 0.7083, 0.587, 0.3843], ["O", 0.9013, 0.6614, 0.5264], ["O", 0.5539, 0.4537, 0.3577], ["Ga", 0.082, 0.7335, 0.5038], ["O", 0.7753, 0.4757, 0.8916], ["O", 0.0272, 0.9276, 0.7204], ["O", 0.0921, 0.4053, 0.5131], ["Ti", 0.8365, 0.327, 0.7275], ["O", 0.5522, 0.8383, 0.679], ["O", 0.7884, 0.8991, 0.4894], ["O", 0.541, 0.9297, 0.7945], ["O", 0.1409, 0.7813, 0.7397], ["Ga", 0.0487, 0.6565, 0.6789], ["Ga", 0.9805, 0.0575, 0.7394], ["Ga", 0.8278, 0.775, 0.523], ["O", 0.984, 0.5078, 0.5971], ["O", 0.2548, 0.4148, 0.8101], ["O", 0.4697, 0.9377, 0.4866], ["O", 0.7092, 0.4417, 0.6019], ["O", 0.5787, 0.6768, 0.7735], ["Ti", 0.9534, 0.0599, 0.5142], ["O", 0.0887, 0.1656, 0.7946], ["Ga", 0.5115, 0.3117, 0.585], ["Ti", 0.9123, 0.2779, 0.4924], ["O", 0.413, 0.9261, 0.5911], ["O", 0.6952, 0.6532, 0.4575], ["O", 0.3572, 0.4593, 0.5404], ["Ti", 0.5659, 0.0558, 0.4215], ["O", 0.0381, 0.0937, 0.2405], ["Ti", 0.6345, 0.1281, 0.8171], ["O", 0.2745, 0.301, 0.3187], ["O", 0.8933, 0.7155, 0.3597], ["O", 0.82, 0.3632, 0.5235], ["Ga", 0.2103, 0.961, 0.7113], ["O", 0.3438, 0.016, 0.2789], ["O", 0.929, 0.5042, 0.7149], ["Ti", 0.6747, 0.8161, 0.4293], ["O", 0.6751, 0.1174, 0.728], ["Ga", 0.7608, 0.616, 0.6316], ["O", 0.1495, 0.1685, 0.5089], ["O", 0.8682, 0.2781, 0.6524], ["Ga", 0.2675, 0.9846, 0.3573], ["O", 0.7092, 0.1225, 0.4894], ["O", 0.922, 0.3618, 0.4204], ["O", 0.9801, 0.2037, 0.3351], ["Ga", 0.3564, 0.485, 0.6197], ["O", 0.489, 0.1205, 0.8447], ["O", 0.8455, 0.7068, 0.7913], ["Ti", 0.3156, 0.0134, 0.5852], ["O", 0.4051, 0.3931, 0.4467], ["O", 0.0246, 0.6139, 0.8324], ["Ga", 0.8863, 0.4346, 0.8547], ["O", 0.4249, 0.9913, 0.3795], ["Ga", 0.9976, 0.2377, 0.6312], ["Ti", 0.7913, 0.0523, 0.348], ["O", 0.2032, 0.6722, 0.6447], ["Ga", 0.2243, 0.3547, 0.4872], ["O", 0.6316, 0.3014, 0.7025], ["Ga", 0.6243, 0.7815, 0.6174], ["O", 0.6488, 0.715, 0.3642], ["O", 0.3109, 0.7214, 0.4204], ["Ti", 0.3746, 0.7508, 0.4851], ["O", 0.1688, 0.7928, 0.3433], ["O", 0.9441, 0.1561, 0.4551], ["O", 0.4146, 0.7932, 0.2959], ["O", 0.2091, 0.6806, 0.5274], ["O", 0.7744, 0.8004, 0.6603], ["O", 0.1089, 0.536, 0.3415], ["O", 0.4287, 0.676, 0.6005], ["O", 0.4612, 0.4039, 0.634], ["O", 0.5073, 0.7007, 0.4764], ["O", 0.681, 0.5709, 0.7005], ["O", 0.9248, 0.1723, 0.5591], ["O", 0.8003, 0.9335, 0.7551], ["O", 0.7154, 0.1634, 0.3655], ["O", 0.7387, 0.1164, 0.8694], ["O", 0.8391, 0.4687, 0.337], ["O", 0.1601, 0.3991, 0.6188], ["O", 0.766, 0.3155, 0.8002], ["O", 0.9638, 0.2834, 0.7486], ["Ga", 0.3869, 0.7943, 0.6451], ["O", 0.1972, 0.9126, 0.5234], ["Ti", 0.1404, 0.5364, 0.5813], ["O", 0.3186, 0.6654, 0.7745], ["O", 0.4231, 0.1576, 0.6344], ["Ga", 0.6536, 0.9458, 0.7359], ["O", 0.3883, 0.945, 0.7028], ["Ga", 0.0674, 0.32, 0.8107], ["Ga", 0.2798, 0.2591, 0.7953], ["Ti", 0.393, 0.5519, 0.7632], ["Ga", 0.9757, 0.9056, 0.6429], ["O", 0.0428, 0.6571, 0.4357], ["O", 0.3926, 0.5884, 0.3449], ["Ga", 0.0578, 0.3688, 0.3739], ["Ti", 0.3596, 0.8355, 0.7734], ["Ga", 0.0238, 0.7655, 0.8009], ["Ga", 0.1864, 0.0392, 0.4787], ["Ga", 0.1087, 0.1559, 0.3068], ["Ga", 0.286, 0.6822, 0.3456], ["O", 0.3095, 0.205, 0.8658], ["Ti", 0.3727, 0.4277, 0.3678], ["O", 0.6199, 0.925, 0.3988], ["Ga", 0.5253, 0.5491, 0.503], ["O", 0.2962, 0.8688, 0.8334], ["O", 0.6626, 0.9289, 0.575], ["O", 0.5871, 0.2348, 0.4279], ["O", 0.5765, 0.6736, 0.2489], ["Ti", 0.288, 0.0294, 0.8381], ["O", 0.1176, 0.0096, 0.3412], ["O", 0.6377, 0.1653, 0.6011], ["O", 0.9489, 0.9251, 0.5675], ["Ti", 0.5547, 0.7604, 0.3048], ["H", 0.5397, 0.6541, 0.2115], ["H", 0.4172, 0.1054, 0.2703], ["H", 0.0636, 0.0302, 0.2271], ["H", 0.3806, 0.9544, 0.2779], ["H", 0.763, 0.5378, 0.8687], ["H", 0.1159, 0.6291, 0.8338], ["H", 0.8364, 0.1814, 0.8745], ["H", 0.3987, 0.2649, 0.8804]]}, "definitions": "The barrier for holes is the channel's valence edge less the insulator's, and that for electrons is the insulator's conduction edge less the channel's. By our own rule, the glass's valence edge passes over one filled level for every 20 anions, which in oxides usually puts it 0.2 to 0.7 eV under the highest, and with nitrogen can put it further. Its conduction edge passes over up to as many empty levels that are spread over fewer than ten atoms.", "run_times": ["r²SCAN and HSE06 on the channel in our DFT code, 2 runs (3 to 12 atoms): 24 to 45 s each on 16 vCPUs (AMD EPYC, Intel Xeon).", "melt, quench and vibrations of the glass with PET-MAD, 6 runs (116 atoms): 2,229 to 3,043 s each on 4 vCPUs (AMD EPYC).", "r²SCAN relaxation of the glass in our DFT code, 6 runs (116 atoms): 221 to 448 s each on 16 vCPUs (AMD EPYC).", "levels of the glass in our DFT code, once with HSE06 and twice with dielectric-dependent PBE0, 6 runs (116 atoms): 527 to 951 s each on 16 vCPUs (AMD EPYC, Intel Xeon).", "melt and quench of the film with PET-MAD, 16 runs (147 atoms): 1,095 to 5,265 s each on 4 vCPUs (AMD EPYC, Intel Xeon).", "relaxation of the sheet on the film with PET-MAD and D3, 16 runs (183 atoms): 230 to 842 s each on 4 vCPUs (AMD EPYC, Intel Xeon).", "r²SCAN+rVV10 relaxation of the stack in our DFT code, 16 runs (183 atoms): 98 to 645 s each on 16 vCPUs (AMD EPYC, Intel Xeon)."]}